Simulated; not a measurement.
{"formula": "Sr2MgO2Cl2", "space_group": "I4/mmm", "property": "spin–orbit splittings at the band edges", "method": {"name": "r²SCAN with spin–orbit coupling", "program": "dft", "known_error": "In our tests on 11 semiconductors with no atom heavier than tellurium, r²SCAN's split-off energies were typically 5% under the measured ones (in Carrier and Wei, arXiv:cond-mat/0403409), while its gaps are usually too narrow, and its spin splittings have had only one test against measurement (Sakano et al., arXiv:1205.3005)."}, "notes": ["The bands, and so the gap, were made self-consistent with spin–orbit coupling, with no atom moved.", "The crystal has an inversion, which with time reversal keeps every level twofold, so no band's spins are split.", "Coordinates of k are in the reciprocal axes of the conventional cell.", "The remaining notes are on the crystal's structure and ground state.", "The gap in r²SCAN is typically 20 to 30% too narrow, by our tests."], "structure": {"cell": {"a": 4.077, "c": 15.145}, "sites": [["Sr", "4e", 0, 0, 0.3936], ["Mg", "2a", 0, 0, 0], ["O", "4c", 0, 0.5, 0], ["Cl", "4e", 0, 0, 0.1794]], "relaxed_in": "r²SCAN", "starting_structure": "a calculated one from the Open Quantum Materials Database"}, "values": {"r²SCAN_gap_without_the_coupling_eV": 4.34, "r²SCAN_gap_with_the_coupling_eV": 4.34, "valence_top_at": "near k = (0.5, 0.5, 0.08)", "conduction_bottom_at": "zone-boundary point k = (0, 0, 1)", "valence_spin_splitting_meV": 0, "valence_spin_splitting_coefficient_α_eV_Å": 0, "conduction_spin_splitting_meV": 0, "conduction_spin_splitting_coefficient_α_eV_Å": 0}, "ground_state": {"method": "r²SCAN", "program": "dft", "energy_above_hull_meV_per_atom": 32, "magnetic_order": "none"}, "notes_on_the_results": {"notes": ["Without the coupling, neither edge is a threefold level that lies clear of the other bands, so no split-off energy is given."]}, "run_times": {"this_property": ["r²SCAN+SOC single point with band energies (7 atoms, 64 k-points, with a search for the band edges over many further k-points): 8 s on 16 vCPUs (Intel Xeon)."]}}